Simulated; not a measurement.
{"formula": "MnAl6", "space_group": "Cmcm", "property": "phonon-limited electrical resistivity", "method": {"name": "An attempt at harmonic phonons and their coupling to the electrons by linear response in r²SCAN, without spin–orbit coupling, and then at the Boltzmann equation, whose result our own script scales to the converged plasma energy", "program": "dft", "known_error": "In our tests it gave 0.35 to 1.6 times the measured resistivities of 37 compounds, and typically 0.85 times."}, "notes": ["The remaining notes are on the crystal's structure and ground state.", "r²SCAN can give a metal moments that are too large, or that the real one lacks, and can choose the wrong order."], "caution": "Some of these results are doubtful; see the notes after them.", "structure": {"cell": {"a": 7.502, "b": 6.427, "c": 8.816}, "sites": [["Mn", "4c", 0, 0.0382, 0.25], ["Al", "8e", 0.1748, 0, 0], ["Al", "8f", 0, 0.3582, 0.1001], ["Al", "8g", 0.1834, 0.711, 0.25]], "relaxed_in": "r²SCAN", "starting_structure": "a calculated one from the Materials Project"}, "values": {"resistivity_300K_microohm_cm": null}, "ground_state": {"method": "r²SCAN", "program": "dft", "energy_above_hull_meV_per_atom": 16, "magnetic_order": "antiferromagnetic"}, "notes_on_the_results": {"notes": ["No value is given. The ground state has moments, which a run in PBEsol didn't keep, and this calculation is of the crystal without them.", "The run's numbers follow all the same. They may be far off.", "The DFT code relaxed the crystal again in r²SCAN, where its volume is 1.6% smaller. Linear response gave its harmonic phonons and their coupling to the electrons, on a mesh that stands for a supercell 11 Å wide. The electrons' smearing of 0.4 eV, with which the phonons were calculated, can hide a weak charge-density wave. For the sums over the Fermi surface, the phonons and their coupling were interpolated onto a much denser mesh.", "By the Boltzmann equation, phonons give a perfect crystal 36.4 μΩ cm at 300 K, as the inverse of its mean conductivity. It is 64.9 along a, 26.1 along b and 34.9 along c.", "Carriers, in r²SCAN: a plasma energy of 3.00 eV, 0.28 states per eV per atom at the Fermi level, and a root mean square speed of 0.43 × 10⁶ m/s. The plasma energy is a root mean square over directions. It is 2.15 along a, 3.54 along b and 3.14 along c.", "Scattering: λ = 0.29, and λ_tr = 0.33 with each collision counted by how much it turns the current. Half of λ_tr comes from phonons under 30.9 meV. The lifetime, by Drude's formula, is 14.9 fs.", "In μΩ cm, the resistivity is 1207 λ_tr over the square of the plasma energy in eV, times 0.89 for how fully 300 K excites the phonons, and times 0.93 for the rest: the current favours the states that scatter least, and the bands change within kT of the Fermi level. With only the temperature and the phonons' excitation changed, as in Ziman's formula, it rises by 0.409% per K at 300 K, and falls to 3 μΩ cm at 77 K, where that formula errs high. Half of the resistivity at 77 K comes from phonons under 21.6 meV.", "The mean free path, weighted by the current, is 8.44 nm. A square wire 8 nm wide along b, the best of three directions at right angles, would have 51.2 μΩ cm, if its walls scatter every electron diffusely. Wires in other directions may differ: in our two tests on cubic metals, they gave up to 7% more in NiAl, and about twice as much in ReO₃.", "By Drude's formula, the resistivity is scaled from the plasma energy on the Fermi surface's mesh to the converged one. The mean free path isn't scaled, and its change with the mesh isn't given. With an eighth of the points on the mesh for the Fermi surface, the resistivity comes out 2% lower, and changes by up to 3% along single directions, and the wire's differs by 19%. The density of states on the mesh for the Fermi surface is 3% above the converged one, so λ is probably about as much too high. The figure that is given for the states at the Fermi level is the converged one, and not the mesh's. The phonons' own mesh wasn't refined. At q = (0, 0, 0.5), q = (0.5, 0.5, 0) and q = (1, 0, 0.5) in the reciprocal axes of the cell that is given, where a distortion would double the primitive cell, the phonons are merely interpolated, so an instability there could be missed."]}, "run_times": {"this_property": ["r²SCAN single point (14 atoms, 48 k-points): 7 s on 4 vCPUs (AMD EPYC).", "r²SCAN single point (14 atoms, 500 k-points): 8 s on 16 vCPUs (AMD EPYC).", "r²SCAN relaxation (14 atoms, 192 k-points, 6 steps): 10 s on 16 vCPUs (AMD EPYC).", "r²SCAN DFPT electron–phonon coupling with its ground state, Boltzmann resistivity and Eliashberg equations (14 atoms, 216 k-points, 8-point q-mesh, 4,096-point fine k- and q-mesh): 73 min on 60 vCPUs (Intel Xeon).", "Together these used 73 vCPU-hours."]}}